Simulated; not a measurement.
{"formula": "CsYCdSe3", "space_group": "Cmcm", "property": "relaxed structure and ground state", "method": {"name": "PBE+D3", "program": "dft", "in_general": "The crystal is relaxed with density functional theory in a plane-wave PAW code, using PBE+D3, with spin. That is PBE, a GGA functional, with the D3(BJ) correction for dispersion forces. DFT starts from a learned potential's guess (PET-MAD or PET-OMat) where that lies near the starting structure, and from the starting structure too where the guess goes far. A few collinear magnetic orders are tried wherever a moment survives, and the relaxation keeps the starting symmetry unless such an order lowers it. All this is at 0 K, for perfectly ordered crystals, without zero-point energy, spin–orbit coupling or a Hubbard U."}, "structure": {"cell": {"a": 4.23, "b": 15.869, "c": 11.027}, "sites": [["Cs", "4c", 0, 0.2557, 0.25], ["Y", "4a", 0, 0, 0], ["Cd", "4c", 0, 0.5414, 0.25], ["Se", "4c", 0, 0.9381, 0.25], ["Se", "8f", 0, 0.379, 0.5435]], "relaxed_in": "PBE+D3", "starting_structure": "a measured one from the Crystallography Open Database", "before_relaxation": {"space_group": "Cmcm", "cell": {"a": 4.239, "b": 15.819, "c": 11.064}, "sites": [["Cs", "4c", 0, 0.2576, 0.25], ["Y", "4a", 0, 0, 0], ["Cd", "4c", 0, 0.5423, 0.25], ["Se", "4c", 0, 0.9408, 0.25], ["Se", "8f", 0, 0.3796, 0.5451]]}}, "values": {"volume_Å3_per_atom": 30.84, "density_g_per_cm3": 5.12, "formation_energy_eV_per_atom": -1.382, "band_gap_eV": 2.16, "least_direct_gap_eV": 2.16, "magnetic_order": "none"}, "measured": ["Measured at 153 K: a = 4.239 Å, b = 15.819 Å and c = 11.064 Å (Mitchell et al., Inorganic Chemistry, 2003; COD 4313788). The relaxed volume is 0.2% smaller. In the measured cell, the relaxed fractional coordinates put every atom within 0.05 Å of its measured place."], "notes_on_the_results": {"notes": ["Relaxed CsYCdSe₃: space group Cmcm, 12 atoms in the primitive cell, 30.84 Å³ per atom, 5.12 g/cm³", "Neighbours: Cs has 8 Se (2 at 3.59, 4 at 3.77 and 2 at 3.78 Å). Y has 6 Se (4 at 2.90 and 2 at 2.93 Å) [YSe₆ octahedron, angles 86 to 94°]. Cd has 4 Se (2 at 2.60 and 2 at 2.68 Å) [CdSe₄ tetrahedron, angles 104 to 122°]. Se1 has 2 Cd at 2.68 Å, 2 Y at 2.93 Å and 2 Cs at 3.59 Å. Se2 has 1 Cd at 2.60 Å, 2 Y at 2.90 Å and 3 Cs (2 at 3.77 and 1 at 3.78 Å). The shortest Y–Cd distance is 3.54 Å.", "Formation energy: −1.382 eV per atom, from bcc Cs (space group Im-3m), hcp Y (space group P6_3/mmc), hcp Cd (space group P6_3/mmc) and trigonal Se (space group P3_121).", "Magnetism: no moments survive from a start with parallel spins.", "Band gap (PBE+D3): 2.16 eV, direct, at Γ."]}, "run_times": {"this_calculation": ["PBE+D3 single point, 2 runs (12 atoms): 12 s (24 k-points, spin-polarised) and 25 s (120 k-points) on 4 vCPUs (AMD EPYC).", "PBE+D3 relaxation (12 atoms, 24 k-points, 6 steps): 14 s on 4 vCPUs (AMD EPYC).", "PBE+D3 single point with band energies, 2 runs (12 atoms, 24 k-points): 8 s (bands at 4 k-points) and 23 s (bands at 49 k-points) on 4 vCPUs (AMD EPYC).", "s-dftd3, D3 dispersion energies at several volumes (12 atoms): 2 s on 4 vCPUs (Intel Xeon).", "Together these used 5.6 vCPU-minutes."]}}